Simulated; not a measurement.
{"material": "Ga on AlSb(110)", "family": "semiconductors under one contact", "design": {"semiconductor": "AlSb", "face": "(110)", "contact": "Ga"}, "name": "Ga on AlSb(110)", "semiconductor": "AlSb", "semiconductor_face": "(110)", "contact": "Ga", "contact_structure": "α-gallium", "contact_space_group": "Cmce", "spin": "none, so any magnetic order is left out", "terminating_element": null, "segregated_element": null, "method": "Periodic cells of alternating semiconductor and contact, each with two interfaces and its own orientation of the contact, which takes the strain. The learned potential PET-MAD chose each cell's endings and arrangement. Our DFT code then relaxed all but the semiconductor's middle in r²SCAN (PAW, 480 eV). A barrier joins r²SCAN's Fermi level to the bulk's HSE06 band edges through the electrostatic potential in that middle, with spin–orbit coupling in the valence edge. It and the interface energy are means of the cell's two interfaces. The interface energy is against the bulk semiconductor and the strained contact, whose strain energy is the learned potential's, at the chemical potentials given, which are in the middle of any range that is left free, and against the pure element for any added atoms. That with no reservoir has each cell at the potentials that favour it least, of those that the two crystals allow. A relaxation has settled once its forces are under 0.12 eV/Å and the next step promises under 0.03 eV, or once they are under 0.35 eV/Å and two steps have gained under 0.03 eV.", "check_against_measurements": {"summary": "The calculated electron barriers were compared with 84 published values, for cleanly laid metals and a few silicides on 16 semiconductors, and their difference between two semiconductors under one contact was 0.42 eV off (root mean square), or 0.38 eV without two partly finished cases. Diamond, SiC, GaN and ZnO were then set aside, as their barriers had been 0.6 to 1.2 eV off in separate checks of changing the contact, and on the other eleven it was 0.30 eV off, against 0.58 eV for predicting none, with barriers that were 0.16 eV too low on average, and nearly 0.4 eV on ZnS, ZnTe and CdTe. The difference between two contacts on one III–V crystal was worse than predicting none, and so was that between two nitrides or other such compounds on Si or Ge. On Ge, counting a later comparison, six of the seven contacts that were calculated under 0.35 eV measure 0.49 to 0.60. The ordered alloys, InAs, GaSb, AlSb, AlP, BP, BAs, BeTe, CdSe, the polar faces of CdS, compound contacts on any of these but Si and Ge, hole barriers, interface energies and the effect of changing the face are unchecked.", "properties": {"electron barrier": {"bar": "missed, with an error in a change of 0.42 eV, against a bar of 0.40 and 1.50 for predicting no change, once two partly finished cases are counted", "least_change_taken_as_resolved": "0.45 eV"}}, "failed": {"a barrier's change between two contacts on one III–V crystal": "an error in a change of 0.22 eV, against a bar of 0.40 and 0.17 for predicting no change", "a barrier's change between two nitrides or other such compounds on Si or Ge": "an error in a change of 0.36 eV, against a bar of 0.40 and 0.26 for predicting no change"}}, "notes": ["every interface is clean and at 0 K; the search lets the outer 3 to 4 Å of each crystal mix, which for a reactive metal can take up most or all of the contact, as that may be only 11 Å thick", "the search is short and can miss the lowest arrangement, and the barriers have no image lowering or band bending", "the k-mesh is shifted to leave out the zone's centre, so states at a band's very edge aren't sampled; a negative barrier means that the Fermi level lies in the band, and its size is rough", "VASP supplied the band edges' small steps from the k-mesh to the true extrema, and the spin–orbit shift"], "caution": "Some of these results are doubtful; see the notes after them.", "electron_barrier_eV": 1.09, "hole_barrier_eV": 0.48, "hse06_band_gap_eV": 1.57, "interface_energy_J_per_m2": 0.6, "interface_energy_with_no_reservoir_J_per_m2": 0.66, "values_are": "means over the cells", "cells_without_a_result": 0, "barrier_standard_error_eV": 0.07, "barrier_standard_error_is": "from the 0.14 eV by which such a contact's cells usually scatter", "chemical_potentials_against_the_elements_eV": {"Al": -0.27, "Sb": -0.27, "Ga": 0.0}, "cells": [{"contact_face": "(010)", "contact_strains_percent": [3.2, -2.9], "area_angstrom2": 81.0, "formula": "Al36Ga63Sb36", "electron_barrier_eV": 1.07, "hole_barrier_eV": 0.5, "interface_energy_J_per_m2": 0.6, "k_mesh": [4, 2, 1], "largest_force_eV_per_angstrom": 0.06, "relaxation_settled": true, "thickest_mixed_layer_angstrom": 0.0, "contact_atoms": 63, "contact_atoms_over_3.6_angstrom_from_the_semiconductors": 50, "structure_from_the_learned_potential": {"lattice_angstrom": [[0.0, 6.18, 0.0], [-13.11, 0.0, 0.0], [-6.264, 0.4, 41.716]], "species": ["Ga", "Ga", "Ga", "Ga", "Ga", "Ga", "Ga", "Ga", "Ga", "Ga", "Ga", "Ga", "Ga", "Ga", "Ga", "Ga", "Al", "Sb", "Sb", "Al", "Al", "Sb", "Sb", "Sb", "Al", "Al", "Sb", "Al", "Al", "Sb", "Al", "Sb", "Al", "Sb", "Al", "Al", "Al", "Sb", "Sb", "Sb", "Al", "Al", "Al", "Sb", "Sb", "Sb", "Al", "Al", "Al", "Sb", "Sb", "Sb", "Al", "Al", "Al", "Sb", "Sb", "Sb", "Al", "Al", "Al", "Sb", "Sb", "Sb", "Al", "Al", "Al", "Sb", "Sb", "Sb", "Al", "Sb", "Al", "Sb", "Sb", "Al", "Sb", "Al", "Al", "Sb", "Al", "Sb", "Al", "Sb", "Sb", "Al", "Al", "Sb", "Ga", "Ga", "Ga", "Ga", "Ga", "Ga", "Ga", "Ga", "Ga", "Ga", "Ga", "Ga", "Ga", "Ga", "Ga", "Ga", "Ga", "Ga", "Ga", "Ga", "Ga", "Ga", "Ga", "Ga", "Ga", "Ga", "Ga", "Ga", "Ga", "Ga", "Ga", "Ga", "Ga", "Ga", "Ga", "Ga", "Ga", "Ga", "Ga", "Ga", "Ga", "Ga", "Ga", "Ga", "Ga", "Ga", "Ga"], "cartesian_positions_angstrom": [[-8.109, 5.578, -16.419], [-3.102, 5.362, -16.358], [-4.463, 2.762, -15.948], [0.114, 2.986, -15.921], [-12.817, 0.31, -15.872], [-10.271, 0.992, -15.823], [-2.103, 1.537, -16.057], [-5.67, 0.299, -15.796], [-8.683, 3.063, -15.606], [-6.492, 2.452, -14.408], [-11.062, 3.033, -14.186], [-9.796, 5.204, -14.277], [-0.109, 4.785, -14.1], [-4.497, 4.725, -14.124], [-2.244, 3.319, -14.132], [-7.147, 4.95, -14.018], [-8.71, 6.129, -12.054], [-10.911, 1.542, -11.991], [-2.184, 1.562, -12.063], [-13.109, 6.173, -12.032], [-4.331, 6.121, -12.018], [-6.515, 1.495, -11.942], [-8.75, 4.632, -9.848], [-0.018, 4.65, -9.835], [-10.945, 3.111, -9.823], [-2.175, 3.058, -9.843], [-4.336, 4.622, -9.814], [-6.546, 3.129, -9.816], [-8.741, 6.185, -7.654], [-10.925, 1.549, -7.654], [-13.109, 6.18, -7.641], [-6.552, 1.548, -7.659], [-4.364, 6.185, -7.641], [-2.176, 1.543, -7.646], [-10.925, 3.09, -5.463], [-6.555, 3.09, -5.463], [-2.185, 3.09, -5.463], [-13.11, 4.635, -5.463], [-8.74, 4.635, -5.463], [-4.37, 4.635, -5.463], [-8.74, 0.0, -3.278], [-4.37, 0.0, -3.278], [-13.11, 0.0, -3.278], [-10.925, 1.545, -3.278], [-6.555, 1.545, -3.278], [-2.185, 1.545, -3.278], [-6.555, 3.09, -1.092], [-2.185, 3.09, -1.092], [-10.925, 3.09, -1.092], [-8.74, 4.635, -1.092], [-4.37, 4.635, -1.092], [0.0, 4.635, -1.092], [-4.37, 0.0, 1.092], [-13.11, 0.0, 1.092], [-8.74, 0.0, 1.092], [-6.555, 1.545, 1.092], [-2.185, 1.545, 1.092], [-10.925, 1.545, 1.092], [-2.185, 3.09, 3.278], [-10.925, 3.09, 3.278], [-6.555, 3.09, 3.278], [-4.37, 4.635, 3.278], [0.0, 4.635, 3.278], [-8.74, 4.635, 3.278], [-13.11, 0.0, 5.463], [-8.74, 0.0, 5.463], [-4.37, 0.0, 5.463], [-2.185, 1.545, 5.463], [-10.925, 1.545, 5.463], [-6.555, 1.545, 5.463], [-10.93, 3.113, 7.619], [-8.718, 4.631, 7.652], [-2.195, 3.095, 7.639], [-0.013, 4.632, 7.651], [-4.378, 4.65, 7.673], [-6.544, 3.072, 7.672], [-10.953, 1.503, 9.74], [-8.75, 0.04, 9.805], [-4.358, 0.035, 9.856], [-2.16, 1.542, 9.818], [-0.012, 6.134, 9.865], [-6.554, 1.575, 9.91], [-10.915, 3.004, 11.908], [-8.818, 4.67, 11.962], [-4.322, 4.638, 12.022], [-6.587, 3.193, 12.064], [-2.181, 3.007, 12.045], [-13.096, 4.558, 12.052], [-10.979, 1.593, 13.991], [-2.253, 1.496, 14.081], [-9.596, 5.593, 14.353], [-6.732, 2.316, 14.372], [-3.945, 5.67, 14.469], [-12.308, 5.488, 14.442], [-1.554, 5.603, 15.624], [-8.154, 4.109, 15.812], [-11.022, 3.597, 15.693], [-8.92, 1.564, 15.731], [-5.468, 4.16, 15.849], [-12.989, 1.561, 15.72], [-4.362, 1.877, 15.722], [-2.013, 3.126, 16.062], [-6.485, 0.267, 15.856], [-12.091, 1.079, 18.082], [-8.737, 4.202, 18.221], [-5.392, 1.097, 18.135], [-2.201, 4.195, 18.332], [-1.703, 0.633, 18.023], [-11.516, 3.715, 18.138], [-8.241, 0.678, 18.073], [-4.915, 3.729, 18.251], [-10.423, 5.747, 19.512], [-7.069, 2.653, 19.554], [-3.883, 5.711, 19.716], [-0.529, 2.564, 19.643], [-13.155, 5.253, 19.555], [-9.925, 2.164, 19.54], [-6.633, 5.325, 19.644], [-3.293, 2.092, 19.646], [-0.505, 5.706, 21.994], [-10.511, 2.661, 21.889], [-7.212, 5.739, 22.033], [-3.887, 2.663, 22.036], [-3.35, 5.21, 22.142], [-13.158, 2.169, 22.084], [-9.911, 5.23, 21.921], [-6.554, 2.229, 21.965], [-11.826, 4.135, 23.613], [-8.774, 1.33, 23.171], [-5.592, 4.255, 23.498], [-2.242, 1.191, 23.412], [-1.506, 3.809, 23.549], [-11.471, 0.588, 23.411], [-8.323, 3.915, 23.703], [-4.976, 0.658, 23.5]]}, "structure_relaxed_in_r2scan": {"lattice_angstrom": [[0.0, 6.18, 0.0], [-13.11, 0.0, 0.0], [-6.245, 0.434, 41.77]], "species": ["Ga", "Ga", "Ga", "Ga", "Ga", "Ga", "Ga", "Ga", "Ga", "Ga", "Ga", "Ga", "Ga", "Ga", "Ga", "Ga", "Al", "Sb", "Sb", "Al", "Al", "Sb", "Sb", "Sb", "Al", "Al", "Sb", "Al", "Al", "Sb", "Al", "Sb", "Al", "Sb", "Al", "Al", "Al", "Sb", "Sb", "Sb", "Al", "Al", "Al", "Sb", "Sb", "Sb", "Al", "Al", "Al", "Sb", "Sb", "Sb", "Al", "Al", "Al", "Sb", "Sb", "Sb", "Al", "Al", "Al", "Sb", "Sb", "Sb", "Al", "Al", "Al", "Sb", "Sb", "Sb", "Al", "Sb", "Al", "Sb", "Sb", "Al", "Sb", "Al", "Al", "Sb", "Al", "Sb", "Al", "Sb", "Sb", "Al", "Al", "Sb", "Ga", "Ga", "Ga", "Ga", "Ga", "Ga", "Ga", "Ga", "Ga", "Ga", "Ga", "Ga", "Ga", "Ga", "Ga", "Ga", "Ga", "Ga", "Ga", "Ga", "Ga", "Ga", "Ga", "Ga", "Ga", "Ga", "Ga", "Ga", "Ga", "Ga", "Ga", "Ga", "Ga", "Ga", "Ga", "Ga", "Ga", "Ga", "Ga", "Ga", "Ga", "Ga", "Ga", "Ga", "Ga", "Ga", "Ga"], "cartesian_positions_angstrom": [[-8.09, 5.609, -16.404], [-3.144, 5.391, -16.425], [-4.428, 2.779, -15.958], [0.194, 2.962, -15.95], [-12.854, 0.278, -15.894], [-10.324, 0.967, -15.806], [-2.049, 1.53, -16.061], [-5.644, 0.313, -15.818], [-8.666, 3.054, -15.627], [-6.503, 2.442, -14.417], [-11.048, 3.06, -14.163], [-9.749, 5.212, -14.262], [-0.129, 4.773, -14.134], [-4.483, 4.725, -14.141], [-2.236, 3.264, -14.112], [-7.114, 4.979, -13.977], [-8.751, 6.147, -12.045], [-10.932, 1.571, -11.967], [-2.193, 1.553, -12.036], [-13.109, 6.159, -12.044], [-4.332, 6.104, -12.02], [-6.525, 1.484, -11.95], [-8.752, 4.637, -9.838], [-0.025, 4.661, -9.819], [-10.954, 3.132, -9.802], [-2.177, 3.069, -9.828], [-4.35, 4.621, -9.806], [-6.553, 3.119, -9.815], [-8.741, 6.186, -7.65], [-10.929, 1.547, -7.648], [-13.114, 6.185, -7.634], [-6.557, 1.547, -7.65], [-4.369, 6.184, -7.639], [-2.184, 1.542, -7.638], [-10.925, 3.09, -5.463], [-6.555, 3.09, -5.463], [-2.185, 3.09, -5.463], [-13.11, 4.635, -5.463], [-8.74, 4.635, -5.463], [-4.37, 4.635, -5.463], [-8.74, 0.0, -3.278], [-4.37, 0.0, -3.278], [-13.11, 0.0, -3.278], [-10.925, 1.545, -3.278], [-6.555, 1.545, -3.278], [-2.185, 1.545, -3.278], [-6.555, 3.09, -1.092], [-2.185, 3.09, -1.092], [-10.925, 3.09, -1.092], [-8.74, 4.635, -1.092], [-4.37, 4.635, -1.092], [0.0, 4.635, -1.092], [-4.37, 0.0, 1.092], [-13.11, 0.0, 1.092], [-8.74, 0.0, 1.092], [-6.555, 1.545, 1.092], [-2.185, 1.545, 1.092], [-10.925, 1.545, 1.092], [-2.185, 3.09, 3.278], [-10.925, 3.09, 3.278], [-6.555, 3.09, 3.278], [-4.37, 4.635, 3.278], [0.0, 4.635, 3.278], [-8.74, 4.635, 3.278], [-13.11, 0.0, 5.463], [-8.74, 0.0, 5.463], [-4.37, 0.0, 5.463], [-2.185, 1.545, 5.463], [-10.925, 1.545, 5.463], [-6.555, 1.545, 5.463], [-10.934, 3.114, 7.617], [-8.727, 4.63, 7.642], [-2.197, 3.098, 7.637], [-0.016, 4.631, 7.633], [-4.382, 4.65, 7.665], [-6.549, 3.08, 7.662], [-10.96, 1.512, 9.734], [-8.762, 0.043, 9.789], [-4.365, 0.048, 9.841], [-2.17, 1.548, 9.809], [-0.015, 6.15, 9.828], [-6.567, 1.58, 9.882], [-10.941, 2.99, 11.918], [-8.859, 4.665, 11.933], [-4.353, 4.659, 12.002], [-6.613, 3.181, 12.054], [-2.218, 3.031, 12.03], [-13.119, 4.563, 11.993], [-11.016, 1.613, 14.039], [-2.279, 1.532, 14.073], [-9.567, 5.59, 14.334], [-6.73, 2.402, 14.391], [-3.942, 5.654, 14.448], [-12.305, 5.497, 14.351], [-1.54, 5.494, 15.494], [-8.206, 4.087, 15.848], [-11.083, 3.656, 15.674], [-8.868, 1.532, 15.734], [-5.424, 4.168, 15.864], [-13.056, 1.47, 15.73], [-4.383, 1.829, 15.718], [-1.994, 3.084, 16.099], [-6.512, 0.272, 15.829], [-12.095, 1.123, 18.098], [-8.717, 4.257, 18.266], [-5.354, 1.12, 18.145], [-2.191, 4.194, 18.367], [-1.661, 0.6, 17.968], [-11.504, 3.707, 18.13], [-8.208, 0.699, 18.112], [-4.906, 3.75, 18.277], [-10.453, 5.739, 19.537], [-7.039, 2.69, 19.558], [-3.902, 5.7, 19.741], [-0.602, 2.49, 19.696], [-13.13, 5.219, 19.564], [-9.906, 2.169, 19.532], [-6.627, 5.357, 19.682], [-3.262, 2.09, 19.712], [-0.524, 5.689, 21.984], [-10.453, 2.673, 21.901], [-7.171, 5.701, 22.077], [-3.944, 2.641, 22.07], [-3.294, 5.2, 22.146], [-13.12, 2.204, 22.122], [-9.863, 5.248, 21.933], [-6.539, 2.191, 21.945], [-11.829, 4.127, 23.646], [-8.719, 1.341, 23.193], [-5.556, 4.232, 23.531], [-2.206, 1.173, 23.439], [-1.544, 3.802, 23.608], [-11.48, 0.576, 23.447], [-8.341, 3.94, 23.77], [-4.942, 0.635, 23.529]]}}, {"contact_face": "(201)", "contact_strains_percent": [6.1, -0.4], "area_angstrom2": 81.0, "formula": "Al37Ga47Sb39", "electron_barrier_eV": 1.12, "hole_barrier_eV": 0.45, "interface_energy_J_per_m2": 0.58, "k_mesh": [4, 4, 1], "largest_force_eV_per_angstrom": 0.06, "relaxation_settled": true, "thickest_mixed_layer_angstrom": 0.1, "contact_atoms": 47, "contact_atoms_over_3.6_angstrom_from_the_semiconductors": 34, "structure_from_the_learned_potential": {"lattice_angstrom": [[4.37, 6.18, 0.0], [-8.74, 6.18, 0.0], [5.061, -1.022, 39.843]], "species": ["Ga", "Ga", "Ga", "Ga", "Ga", "Ga", "Ga", "Ga", "Ga", "Ga", "Ga", "Ga", "Ga", "Ga", "Al", "Sb", "Sb", "Sb", "Al", "Sb", "Sb", "Sb", "Al", "Al", "Al", "Al", "Al", "Sb", "Sb", "Al", "Sb", "Al", "Al", "Al", "Sb", "Sb", "Sb", "Al", "Al", "Al", "Sb", "Sb", "Sb", "Al", "Al", "Al", "Sb", "Sb", "Sb", "Al", "Al", "Al", "Sb", "Sb", "Sb", "Al", "Al", "Al", "Sb", "Sb", "Sb", "Al", "Al", "Al", "Sb", "Sb", "Sb", "Sb", "Al", "Sb", "Al", "Sb", "Al", "Al", "Sb", "Al", "Sb", "Al", "Sb", "Sb", "Al", "Al", "Sb", "Al", "Sb", "Sb", "Al", "Sb", "Ga", "Sb", "Al", "Ga", "Ga", "Ga", "Ga", "Ga", "Ga", "Ga", "Ga", "Ga", "Ga", "Ga", "Ga", "Ga", "Ga", "Ga", "Ga", "Ga", "Ga", "Ga", "Ga", "Ga", "Ga", "Ga", "Ga", "Ga", "Ga", "Ga", "Ga", "Ga", "Ga", "Ga", "Ga"], "cartesian_positions_angstrom": [[1.134, 7.149, -15.918], [-3.485, 8.961, -15.892], [-2.246, 6.63, -15.841], [-0.522, 0.344, -15.827], [-1.279, 2.912, -16.113], [-5.247, 7.096, -15.678], [1.135, 4.974, -14.523], [-5.974, 9.213, -14.119], [-1.485, 4.884, -14.179], [-4.115, 10.932, -14.15], [-1.766, 9.496, -14.006], [-4.387, 5.124, -14.153], [-3.116, 2.83, -14.132], [-8.644, 6.182, -12.108], [-0.097, 5.956, -12.091], [-6.536, 7.81, -11.935], [2.108, 7.558, -12.041], [-2.1, 7.777, -11.983], [-4.341, 6.313, -11.963], [-4.34, 10.872, -9.858], [-0.064, 4.551, -9.832], [-4.314, 4.657, -9.853], [-2.23, 2.979, -9.855], [2.203, 3.161, -9.776], [-2.147, 9.332, -9.815], [-0.03, 6.155, -7.667], [-4.359, 12.374, -7.643], [-6.532, 7.73, -7.644], [-2.176, 7.75, -7.656], [-4.345, 6.184, -7.647], [2.164, 7.689, -7.635], [-2.185, 9.27, -5.463], [-6.555, 9.27, -5.463], [-2.185, 3.09, -5.463], [-4.37, 4.635, -5.463], [-4.37, 10.816, -5.463], [0.0, 4.635, -5.463], [-4.37, 6.18, -3.278], [-4.37, 12.361, -3.278], [0.0, 6.18, -3.278], [-2.185, 7.725, -3.278], [-6.555, 7.725, -3.278], [2.185, 7.725, -3.278], [-2.185, 9.27, -1.092], [-6.555, 9.27, -1.092], [-2.185, 3.09, -1.092], [-4.37, 4.635, -1.092], [-4.37, 10.816, -1.092], [0.0, 4.635, -1.092], [-4.37, 6.18, 1.092], [-8.74, 6.18, 1.092], [0.0, 6.18, 1.092], [-2.185, 7.725, 1.092], [-6.555, 7.725, 1.092], [2.185, 7.725, 1.092], [-2.185, 9.27, 3.278], [-6.555, 9.27, 3.278], [-2.185, 3.09, 3.278], [-4.37, 4.635, 3.278], [-4.37, 10.816, 3.278], [0.0, 4.635, 3.278], [-4.37, 6.18, 5.463], [-8.74, 6.18, 5.463], [0.0, 6.18, 5.463], [-2.185, 7.725, 5.463], [-6.555, 7.725, 5.463], [2.185, 7.725, 5.463], [-0.002, 4.62, 7.64], [-2.192, 3.081, 7.652], [-4.373, 4.634, 7.648], [-6.554, 9.262, 7.659], [-4.377, 10.826, 7.659], [-2.196, 9.281, 7.634], [-0.018, 6.174, 9.812], [2.169, 7.719, 9.846], [-4.378, 6.18, 9.83], [-6.557, 7.732, 9.866], [-8.744, 6.182, 9.855], [-2.19, 7.724, 9.806], [-0.034, 4.637, 12.002], [2.165, 3.132, 12.034], [-2.209, 3.084, 12.033], [-4.383, 4.652, 12.028], [-2.167, 9.249, 11.993], [-4.339, 10.793, 12.034], [-6.609, 7.84, 14.263], [-0.023, 6.052, 14.266], [2.155, 7.585, 14.129], [-4.447, 6.255, 14.164], [-2.178, 7.651, 14.142], [-8.706, 6.144, 14.231], [-0.043, 4.458, 16.211], [-4.327, 10.839, 16.314], [-3.971, 2.876, 17.282], [-6.302, 9.132, 16.684], [-4.79, 5.075, 16.258], [-1.561, 2.543, 16.419], [-2.103, 9.326, 16.187], [3.282, 6.665, 17.826], [1.481, 4.979, 18.14], [-1.542, 7.656, 18.198], [-5.802, 6.91, 17.904], [-3.644, 5.31, 18.544], [-1.897, 2.913, 19.065], [-3.885, 8.998, 18.183], [-7.774, 5.355, 18.776], [-1.069, 5.324, 19.079], [-6.836, 9.141, 19.733], [-4.528, 3.06, 19.972], [0.039, 1.327, 20.096], [-2.142, 7.762, 20.894], [0.971, 5.324, 20.82], [-5.625, 5.516, 20.302], [-4.642, 7.856, 20.476], [-2.489, 1.432, 21.181], [-8.056, 5.323, 21.576], [-1.502, 5.443, 21.916], [-5.576, 9.873, 22.004], [-3.296, 3.717, 22.31], [-0.178, 1.433, 22.772], [-2.361, 7.654, 23.581], [-5.956, 3.881, 22.438], [0.651, 3.816, 22.979]]}, "structure_relaxed_in_r2scan": {"lattice_angstrom": [[4.37, 6.18, 0.0], [-8.74, 6.18, 0.0], [5.072, -0.992, 39.862]], "species": ["Ga", "Ga", "Ga", "Ga", "Ga", "Ga", "Ga", "Ga", "Ga", "Ga", "Ga", "Ga", "Ga", "Ga", "Al", "Sb", "Sb", "Sb", "Al", "Sb", "Sb", "Sb", "Al", "Al", "Al", "Al", "Al", "Sb", "Sb", "Al", "Sb", "Al", "Al", "Al", "Sb", "Sb", "Sb", "Al", "Al", "Al", "Sb", "Sb", "Sb", "Al", "Al", "Al", "Sb", "Sb", "Sb", "Al", "Al", "Al", "Sb", "Sb", "Sb", "Al", "Al", "Al", "Sb", "Sb", "Sb", "Al", "Al", "Al", "Sb", "Sb", "Sb", "Sb", "Al", "Sb", "Al", "Sb", "Al", "Al", "Sb", "Al", "Sb", "Al", "Sb", "Sb", "Al", "Al", "Sb", "Al", "Sb", "Sb", "Al", "Sb", "Ga", "Sb", "Al", "Ga", "Ga", "Ga", "Ga", "Ga", "Ga", "Ga", "Ga", "Ga", "Ga", "Ga", "Ga", "Ga", "Ga", "Ga", "Ga", "Ga", "Ga", "Ga", "Ga", "Ga", "Ga", "Ga", "Ga", "Ga", "Ga", "Ga", "Ga", "Ga", "Ga", "Ga", "Ga"], "cartesian_positions_angstrom": [[1.217, 7.102, -15.95], [-3.317, 8.926, -15.951], [-2.189, 6.572, -15.906], [-0.438, 0.413, -15.773], [-1.264, 2.96, -16.102], [-5.16, 7.163, -15.701], [1.023, 4.884, -14.562], [-5.98, 9.252, -14.076], [-1.546, 4.844, -14.149], [-4.088, 10.902, -14.153], [-1.751, 9.516, -13.967], [-4.352, 5.139, -14.178], [-3.201, 2.784, -14.153], [-8.664, 6.164, -12.11], [-0.13, 5.962, -12.096], [-6.564, 7.806, -11.93], [2.078, 7.557, -12.048], [-2.123, 7.791, -11.966], [-4.367, 6.318, -11.974], [-4.355, 10.881, -9.845], [-0.068, 4.562, -9.825], [-4.328, 4.666, -9.852], [-2.236, 2.992, -9.857], [2.193, 3.157, -9.775], [-2.163, 9.339, -9.795], [-0.032, 6.158, -7.662], [-4.365, 12.38, -7.639], [-6.538, 7.732, -7.639], [-2.182, 7.746, -7.644], [-4.352, 6.182, -7.646], [2.159, 7.696, -7.637], [-2.185, 9.27, -5.463], [-6.555, 9.27, -5.463], [-2.185, 3.09, -5.463], [-4.37, 4.635, -5.463], [-4.37, 10.816, -5.463], [0.0, 4.635, -5.463], [-4.37, 6.18, -3.278], [-4.37, 12.361, -3.278], [0.0, 6.18, -3.278], [-2.185, 7.725, -3.278], [-6.555, 7.725, -3.278], [2.185, 7.725, -3.278], [-2.185, 9.27, -1.092], [-6.555, 9.27, -1.092], [-2.185, 3.09, -1.092], [-4.37, 4.635, -1.092], [-4.37, 10.816, -1.092], [0.0, 4.635, -1.092], [-4.37, 6.18, 1.092], [-8.74, 6.18, 1.092], [0.0, 6.18, 1.092], [-2.185, 7.725, 1.092], [-6.555, 7.725, 1.092], [2.185, 7.725, 1.092], [-2.185, 9.27, 3.278], [-6.555, 9.27, 3.278], [-2.185, 3.09, 3.278], [-4.37, 4.635, 3.278], [-4.37, 10.816, 3.278], [0.0, 4.635, 3.278], [-4.37, 6.18, 5.463], [-8.74, 6.18, 5.463], [0.0, 6.18, 5.463], [-2.185, 7.725, 5.463], [-6.555, 7.725, 5.463], [2.185, 7.725, 5.463], [-0.003, 4.625, 7.639], [-2.192, 3.084, 7.65], [-4.376, 4.634, 7.646], [-6.556, 9.263, 7.657], [-4.379, 10.826, 7.657], [-2.196, 9.278, 7.637], [-0.016, 6.172, 9.817], [2.167, 7.721, 9.838], [-4.379, 6.172, 9.836], [-6.557, 7.729, 9.858], [-8.745, 6.184, 9.855], [-2.192, 7.715, 9.798], [-0.033, 4.642, 12.001], [2.16, 3.136, 12.021], [-2.203, 3.088, 12.027], [-4.391, 4.644, 12.033], [-2.178, 9.241, 11.98], [-4.344, 10.796, 12.029], [-6.618, 7.833, 14.244], [-0.027, 6.049, 14.284], [2.158, 7.577, 14.109], [-4.454, 6.252, 14.171], [-2.186, 7.647, 14.124], [-8.705, 6.122, 14.254], [-0.062, 4.46, 16.233], [-4.347, 10.757, 16.301], [-3.988, 2.837, 17.268], [-6.342, 9.107, 16.659], [-4.792, 5.056, 16.26], [-1.555, 2.537, 16.394], [-2.129, 9.313, 16.168], [3.359, 6.677, 17.783], [1.524, 5.009, 18.122], [-1.583, 7.63, 18.184], [-5.872, 6.897, 17.897], [-3.625, 5.339, 18.502], [-1.923, 2.926, 19.028], [-3.887, 8.98, 18.229], [-7.803, 5.344, 18.843], [-1.022, 5.328, 19.049], [-6.825, 9.132, 19.68], [-4.52, 3.042, 19.965], [0.019, 1.362, 20.09], [-2.132, 7.8, 20.922], [0.996, 5.339, 20.796], [-5.572, 5.493, 20.288], [-4.64, 7.86, 20.548], [-2.498, 1.478, 21.162], [-8.044, 5.325, 21.566], [-1.491, 5.475, 21.923], [-5.608, 9.896, 21.997], [-3.282, 3.749, 22.354], [-0.074, 1.439, 22.755], [-2.336, 7.636, 23.632], [-5.91, 3.892, 22.425], [0.613, 3.863, 22.985]]}}, {"contact_face": "(111)", "contact_strains_percent": [4.5, -1.3], "area_angstrom2": 108.0, "formula": "Al46Ga62Sb48", "electron_barrier_eV": 1.06, "hole_barrier_eV": 0.51, "interface_energy_J_per_m2": 0.63, "k_mesh": [4, 2, 1], "largest_force_eV_per_angstrom": 0.077, "relaxation_settled": true, "thickest_mixed_layer_angstrom": 0.2, "contact_atoms": 62, "contact_atoms_over_3.6_angstrom_from_the_semiconductors": 44, "structure_from_the_learned_potential": {"lattice_angstrom": [[-8.74, 0.0, 0.0], [-4.37, -12.361, 0.0], [1.304, -1.093, 37.596]], "species": ["Ga", "Ga", "Ga", "Ga", "Ga", "Ga", "Ga", "Ga", "Ga", "Ga", "Ga", "Ga", "Ga", "Ga", "Ga", "Ga", "Ga", "Ga", "Ga", "Al", "Sb", "Sb", "Al", "Al", "Sb", "Sb", "Sb", "Al", "Sb", "Al", "Sb", "Al", "Al", "Sb", "Al", "Sb", "Al", "Sb", "Sb", "Al", "Al", "Sb", "Al", "Al", "Al", "Al", "Sb", "Sb", "Sb", "Sb", "Al", "Al", "Al", "Al", "Sb", "Sb", "Sb", "Sb", "Al", "Al", "Al", "Al", "Sb", "Sb", "Sb", "Sb", "Al", "Al", "Al", "Al", "Sb", "Sb", "Sb", "Sb", "Al", "Al", "Al", "Al", "Sb", "Sb", "Sb", "Sb", "Al", "Al", "Al", "Al", "Sb", "Sb", "Sb", "Sb", "Sb", "Sb", "Sb", "Al", "Al", "Sb", "Al", "Al", "Al", "Al", "Sb", "Al", "Sb", "Al", "Sb", "Sb", "Sb", "Sb", "Al", "Sb", "Ga", "Sb", "Al", "Al", "Ga", "Ga", "Ga", "Ga", "Ga", "Ga", "Ga", "Ga", "Ga", "Ga", "Ga", "Ga", "Ga", "Ga", "Ga", "Ga", "Ga", "Ga", "Ga", "Ga", "Ga", "Ga", "Ga", "Ga", "Ga", "Ga", "Ga", "Ga", "Ga", "Ga", "Ga", "Ga", "Ga", "Ga", "Ga", "Ga", "Ga", "Ga", "Ga", "Ga", "Ga", "Ga"], "cartesian_positions_angstrom": [[-4.299, -7.668, -17.081], [-8.202, 0.188, -16.636], [-1.951, -5.345, -16.568], [-5.446, -10.121, -15.959], [-8.496, -11.773, -15.727], [-7.361, -4.906, -16.751], [-6.1, -1.224, -15.723], [-10.829, -7.597, -15.244], [-9.189, -3.419, -15.617], [-6.399, -7.509, -15.43], [-4.223, -6.412, -14.432], [-2.711, -3.721, -14.392], [-9.943, -9.908, -14.435], [-8.496, -1.17, -14.378], [-7.251, -9.878, -14.221], [-4.024, -1.523, -14.094], [-6.993, -3.32, -14.203], [-8.554, -7.651, -13.982], [-4.419, -6.091, -11.979], [-13.048, -12.372, -12.148], [-2.186, -4.626, -11.932], [-10.808, -10.903, -12.087], [-8.744, -6.16, -12.003], [-4.319, -0.199, -11.944], [-6.626, -4.561, -11.883], [-6.549, -10.943, -11.919], [-4.372, -7.754, -9.896], [-10.904, -9.291, -9.922], [-8.733, -1.474, -9.878], [-2.154, -3.047, -9.788], [-8.74, -7.736, -9.846], [-6.565, -9.279, -9.831], [-6.596, -3.042, -9.719], [-4.372, -1.599, -9.714], [-4.352, -6.205, -7.677], [-10.934, -10.783, -7.683], [0.002, 0.019, -7.648], [-2.164, -4.648, -7.65], [-6.552, -10.805, -7.641], [-8.75, -12.325, -7.613], [-8.743, -6.208, -7.646], [-6.555, -4.675, -7.623], [-6.555, -3.09, -5.463], [-2.185, -3.09, -5.463], [-6.555, -9.27, -5.463], [-10.925, -9.27, -5.463], [-8.74, -7.725, -5.463], [-4.37, -7.725, -5.463], [-4.37, -1.545, -5.463], [-8.74, -1.545, -5.463], [-4.37, 0.0, -3.278], [0.0, 0.0, -3.278], [-4.37, -6.18, -3.278], [-8.74, -6.18, -3.278], [-6.555, -4.635, -3.278], [-2.185, -4.635, -3.278], [-6.555, -10.816, -3.278], [-10.925, -10.816, -3.278], [-6.555, -9.27, -1.092], [-10.925, -9.27, -1.092], [-2.185, -3.09, -1.092], [-6.555, -3.09, -1.092], [-4.37, -1.545, -1.092], [-8.74, -1.545, -1.092], [-4.37, -7.725, -1.092], [-8.74, -7.725, -1.092], [-4.37, -6.18, 1.092], [-8.74, -6.18, 1.092], [0.0, 0.0, 1.092], [-4.37, 0.0, 1.092], [-6.555, -10.816, 1.092], [-10.925, -10.816, 1.092], [-2.185, -4.635, 1.092], [-6.555, -4.635, 1.092], [-2.185, -3.09, 3.278], [-6.555, -3.09, 3.278], [-10.925, -9.27, 3.278], [-6.555, -9.27, 3.278], [-4.37, -7.725, 3.278], [-8.74, -7.725, 3.278], [-8.74, -1.545, 3.278], [-4.37, -1.545, 3.278], [0.0, 0.0, 5.463], [-4.37, 0.0, 5.463], [-8.74, -6.18, 5.463], [-4.37, -6.18, 5.463], [-2.185, -4.635, 5.463], [-6.555, -4.635, 5.463], [-10.925, -10.816, 5.463], [-6.555, -10.816, 5.463], [-4.366, -7.737, 7.648], [-4.366, -1.527, 7.674], [-8.746, -1.548, 7.647], [-10.928, -9.283, 7.643], [-2.196, -3.093, 7.658], [-8.742, -7.749, 7.612], [-6.553, -9.289, 7.667], [-6.551, -3.079, 7.638], [-4.376, -6.149, 9.793], [-8.74, -12.353, 9.879], [-10.931, -10.826, 9.827], [-0.003, -0.007, 9.834], [-2.196, -4.604, 9.884], [-8.776, -6.181, 9.754], [-6.548, -10.81, 9.886], [-6.58, -4.661, 9.801], [-4.318, -7.747, 11.961], [-4.357, -1.571, 12.054], [-2.162, -3.111, 12.138], [-8.694, -1.585, 11.995], [-10.906, -9.333, 12.031], [-8.77, -7.771, 11.887], [-6.566, -9.266, 12.108], [-6.522, -3.154, 12.003], [-4.444, -5.995, 14.016], [-4.286, -12.492, 14.208], [-2.214, -4.605, 14.166], [-10.88, -10.727, 14.031], [-6.653, -4.779, 13.95], [-8.884, -5.949, 13.771], [-5.37, -0.552, 14.341], [-6.388, -10.917, 14.086], [-5.862, -2.714, 15.379], [-5.667, -8.363, 14.69], [-8.485, -11.031, 15.62], [-8.295, -1.49, 16.235], [-3.825, -7.308, 16.345], [-1.438, -3.453, 16.499], [-2.003, -1.101, 17.525], [-3.975, -4.33, 16.111], [-7.357, -6.794, 15.701], [-10.352, -9.281, 16.216], [-4.569, -0.756, 17.275], [-4.134, -10.224, 15.545], [-10.034, -6.752, 15.977], [-7.634, -4.182, 16.467], [-9.57, -5.523, 18.202], [-3.767, -9.351, 18.01], [-6.076, -10.954, 17.051], [-5.676, -3.062, 18.101], [-1.519, -3.137, 19.3], [-4.83, -5.764, 18.218], [-7.856, -9.397, 18.243], [-11.491, -13.12, 18.374], [-3.904, -3.622, 19.876], [-7.247, -6.784, 18.294], [-10.105, -10.817, 18.414], [-5.103, -12.794, 19.714], [-3.476, 0.413, 19.566], [-7.705, -4.044, 19.395], [-11.613, -6.256, 19.752], [-5.599, -10.073, 19.714], [-3.721, -5.192, 22.038], [-7.352, -8.272, 20.762], [-10.235, -10.877, 21.029], [-9.401, -2.257, 21.714]]}, "structure_relaxed_in_r2scan": {"lattice_angstrom": [[-8.74, 0.0, 0.0], [-4.37, -12.361, 0.0], [1.227, -1.139, 37.649]], "species": ["Ga", "Ga", "Ga", "Ga", "Ga", "Ga", "Ga", "Ga", "Ga", "Ga", "Ga", "Ga", "Ga", "Ga", "Ga", "Ga", "Ga", "Ga", "Ga", "Al", "Sb", "Sb", "Al", "Al", "Sb", "Sb", "Sb", "Al", "Sb", "Al", "Sb", "Al", "Al", "Sb", "Al", "Sb", "Al", "Sb", "Sb", "Al", "Al", "Sb", "Al", "Al", "Al", "Al", "Sb", "Sb", "Sb", "Sb", "Al", "Al", "Al", "Al", "Sb", "Sb", "Sb", "Sb", "Al", "Al", "Al", "Al", "Sb", "Sb", "Sb", "Sb", "Al", "Al", "Al", "Al", "Sb", "Sb", "Sb", "Sb", "Al", "Al", "Al", "Al", "Sb", "Sb", "Sb", "Sb", "Al", "Al", "Al", "Al", "Sb", "Sb", "Sb", "Sb", "Sb", "Sb", "Sb", "Al", "Al", "Sb", "Al", "Al", "Al", "Al", "Sb", "Al", "Sb", "Al", "Sb", "Sb", "Sb", "Sb", "Al", "Sb", "Ga", "Sb", "Al", "Al", "Ga", "Ga", "Ga", "Ga", "Ga", "Ga", "Ga", "Ga", "Ga", "Ga", "Ga", "Ga", "Ga", "Ga", "Ga", "Ga", "Ga", "Ga", "Ga", "Ga", "Ga", "Ga", "Ga", "Ga", "Ga", "Ga", "Ga", "Ga", "Ga", "Ga", "Ga", "Ga", "Ga", "Ga", "Ga", "Ga", "Ga", "Ga", "Ga", "Ga", "Ga", "Ga"], "cartesian_positions_angstrom": [[-4.322, -7.678, -17.105], [-8.225, 0.215, -16.638], [-1.99, -5.331, -16.521], [-5.459, -10.076, -15.916], [-8.508, -11.742, -15.759], [-7.314, -4.93, -16.73], [-6.081, -1.241, -15.774], [-10.836, -7.579, -15.236], [-9.179, -3.426, -15.642], [-6.44, -7.5, -15.455], [-4.273, -6.436, -14.454], [-2.674, -3.678, -14.34], [-9.978, -9.93, -14.417], [-8.463, -1.176, -14.407], [-7.299, -9.883, -14.226], [-3.999, -1.493, -14.133], [-6.976, -3.364, -14.248], [-8.574, -7.668, -14.004], [-4.418, -6.09, -11.995], [-13.044, -12.381, -12.154], [-2.18, -4.634, -11.906], [-10.807, -10.898, -12.067], [-8.748, -6.193, -12.004], [-4.318, -0.194, -11.956], [-6.636, -4.568, -11.902], [-6.554, -10.936, -11.928], [-4.372, -7.747, -9.904], [-10.902, -9.287, -9.903], [-8.734, -1.471, -9.863], [-2.148, -3.047, -9.776], [-8.735, -7.742, -9.827], [-6.558, -9.283, -9.832], [-6.6, -3.048, -9.732], [-4.374, -1.603, -9.726], [-4.355, -6.206, -7.684], [-10.934, -10.791, -7.67], [0.002, 0.021, -7.645], [-2.17, -4.651, -7.64], [-6.552, -10.806, -7.636], [-8.747, -12.332, -7.623], [-8.74, -6.203, -7.643], [-6.555, -4.671, -7.624], [-6.555, -3.09, -5.463], [-2.185, -3.09, -5.463], [-6.555, -9.27, -5.463], [-10.925, -9.27, -5.463], [-8.74, -7.725, -5.463], [-4.37, -7.725, -5.463], [-4.37, -1.545, -5.463], [-8.74, -1.545, -5.463], [-4.37, 0.0, -3.278], [0.0, 0.0, -3.278], [-4.37, -6.18, -3.278], [-8.74, -6.18, -3.278], [-6.555, -4.635, -3.278], [-2.185, -4.635, -3.278], [-6.555, -10.816, -3.278], [-10.925, -10.816, -3.278], [-6.555, -9.27, -1.092], [-10.925, -9.27, -1.092], [-2.185, -3.09, -1.092], [-6.555, -3.09, -1.092], [-4.37, -1.545, -1.092], [-8.74, -1.545, -1.092], [-4.37, -7.725, -1.092], [-8.74, -7.725, -1.092], [-4.37, -6.18, 1.092], [-8.74, -6.18, 1.092], [0.0, 0.0, 1.092], [-4.37, 0.0, 1.092], [-6.555, -10.816, 1.092], [-10.925, -10.816, 1.092], [-2.185, -4.635, 1.092], [-6.555, -4.635, 1.092], [-2.185, -3.09, 3.278], [-6.555, -3.09, 3.278], [-10.925, -9.27, 3.278], [-6.555, -9.27, 3.278], [-4.37, -7.725, 3.278], [-8.74, -7.725, 3.278], [-8.74, -1.545, 3.278], [-4.37, -1.545, 3.278], [0.0, 0.0, 5.463], [-4.37, 0.0, 5.463], [-8.74, -6.18, 5.463], [-4.37, -6.18, 5.463], [-2.185, -4.635, 5.463], [-6.555, -4.635, 5.463], [-10.925, -10.816, 5.463], [-6.555, -10.816, 5.463], [-4.365, -7.739, 7.641], [-4.365, -1.536, 7.653], [-8.74, -1.552, 7.637], [-10.923, -9.282, 7.65], [-2.188, -3.09, 7.652], [-8.741, -7.748, 7.612], [-6.551, -9.283, 7.658], [-6.547, -3.083, 7.642], [-4.364, -6.151, 9.79], [-8.738, -12.356, 9.851], [-10.922, -10.817, 9.834], [0.01, -0.002, 9.814], [-2.184, -4.611, 9.856], [-8.762, -6.185, 9.762], [-6.543, -10.818, 9.853], [-6.57, -4.665, 9.799], [-4.297, -7.748, 11.97], [-4.354, -1.566, 12.021], [-2.154, -3.106, 12.104], [-8.687, -1.586, 11.964], [-10.881, -9.333, 12.056], [-8.746, -7.769, 11.9], [-6.539, -9.292, 12.081], [-6.516, -3.166, 12.013], [-4.41, -5.951, 14.007], [-4.284, -12.468, 14.15], [-2.181, -4.585, 14.14], [-10.89, -10.751, 14.046], [-6.638, -4.755, 14.007], [-8.873, -5.946, 13.778], [-5.336, -0.566, 14.304], [-6.415, -10.903, 14.081], [-5.823, -2.673, 15.461], [-5.67, -8.323, 14.715], [-8.463, -11.069, 15.617], [-8.338, -1.47, 16.206], [-3.806, -7.341, 16.375], [-1.433, -3.394, 16.424], [-2.068, -1.103, 17.527], [-3.943, -4.241, 16.11], [-7.358, -6.791, 15.724], [-10.329, -9.345, 16.291], [-4.626, -0.714, 17.279], [-4.15, -10.212, 15.524], [-10.038, -6.796, 15.96], [-7.608, -4.161, 16.542], [-9.552, -5.447, 18.138], [-3.76, -9.37, 18.037], [-6.038, -10.952, 17.105], [-5.741, -3.042, 18.242], [-1.546, -3.059, 19.295], [-4.798, -5.723, 18.181], [-7.836, -9.384, 18.261], [-11.505, -13.089, 18.373], [-3.86, -3.685, 19.911], [-7.213, -6.719, 18.344], [-10.071, -10.783, 18.525], [-5.068, -12.789, 19.689], [-3.463, 0.312, 19.549], [-7.78, -3.996, 19.483], [-11.614, -6.304, 19.729], [-5.642, -10.089, 19.753], [-3.722, -5.222, 22.077], [-7.464, -8.293, 20.773], [-10.333, -10.939, 21.134], [-9.446, -2.277, 21.739]]}}, {"contact_face": "(131)", "contact_strains_percent": [6.4, -1.8], "area_angstrom2": 81.0, "formula": "Al36Ga58Sb40", "electron_barrier_eV": 1.1, "hole_barrier_eV": 0.47, "interface_energy_J_per_m2": 0.6, "k_mesh": [4, 4, 1], "largest_force_eV_per_angstrom": 0.055, "relaxation_settled": true, "thickest_mixed_layer_angstrom": 2.0, "contact_atoms": 58, "contact_atoms_over_3.6_angstrom_from_the_semiconductors": 45, "structure_from_the_learned_potential": {"lattice_angstrom": [[-4.37, 6.18, 0.0], [-8.74, -6.18, 0.0], [-1.514, -3.731, 42.456]], "species": ["Ga", "Ga", "Ga", "Ga", "Ga", "Ga", "Ga", "Ga", "Ga", "Ga", "Ga", "Ga", "Ga", "Ga", "Ga", "Ga", "Sb", "Ga", "Al", "Sb", "Ga", "Sb", "Al", "Al", "Sb", "Sb", "Sb", "Al", "Sb", "Sb", "Al", "Al", "Al", "Sb", "Al", "Al", "Al", "Sb", "Sb", "Sb", "Al", "Al", "Al", "Sb", "Sb", "Sb", "Al", "Al", "Al", "Sb", "Sb", "Sb", "Al", "Al", "Al", "Sb", "Sb", "Sb", "Al", "Al", "Al", "Sb", "Sb", "Sb", "Al", "Al", "Al", "Sb", "Sb", "Sb", "Al", "Sb", "Al", "Sb", "Sb", "Al", "Sb", "Al", "Al", "Sb", "Al", "Sb", "Al", "Sb", "Al", "Sb", "Sb", "Al", "Sb", "Sb", "Al", "Al", "Sb", "Ga", "Ga", "Sb", "Ga", "Ga", "Ga", "Ga", "Ga", "Ga", "Ga", "Ga", "Ga", "Ga", "Ga", "Ga", "Ga", "Ga", "Ga", "Ga", "Ga", "Ga", "Ga", "Ga", "Ga", "Ga", "Ga", "Ga", "Ga", "Ga", "Ga", "Ga", "Ga", "Ga", "Ga", "Ga", "Ga", "Ga", "Ga", "Ga", "Ga", "Ga"], "cartesian_positions_angstrom": [[-3.508, 2.106, -17.902], [-6.834, -3.908, -16.439], [-8.505, 1.773, -16.44], [-8.727, -5.885, -16.148], [-5.963, 0.154, -16.027], [-9.477, -3.449, -15.88], [-7.33, -1.667, -15.05], [-6.256, 4.753, -15.365], [-10.454, -0.218, -16.253], [-3.295, 0.766, -15.702], [-5.593, -3.354, -14.198], [-7.296, 2.634, -14.302], [-9.692, -1.387, -14.135], [-2.675, 2.75, -14.19], [-4.306, -1.113, -14.091], [-3.921, 4.869, -14.132], [-10.826, 1.556, -12.001], [0.058, 0.033, -12.115], [-4.332, 0.071, -11.923], [-6.653, 1.43, -12.024], [-8.823, -0.217, -12.039], [-2.131, 1.55, -11.911], [-6.52, -3.094, -9.812], [-6.577, 3.107, -9.897], [-4.377, -1.525, -9.796], [-4.371, 4.661, -9.904], [-8.722, -1.594, -9.784], [-2.193, 3.117, -9.773], [-10.925, 1.523, -7.648], [-6.544, 1.579, -7.681], [-4.376, 0.018, -7.621], [-8.718, 0.016, -7.641], [-4.378, 6.156, -7.669], [-2.182, 1.536, -7.628], [-2.185, 3.09, -5.463], [-6.555, -3.09, -5.463], [-6.555, 3.09, -5.463], [-4.37, -1.545, -5.463], [-4.37, 4.635, -5.463], [-8.74, -1.545, -5.463], [-8.74, 0.0, -3.278], [-4.37, 0.0, -3.278], [0.0, 0.0, -3.278], [-2.185, 1.545, -3.278], [-10.925, 1.545, -3.278], [-6.555, 1.545, -3.278], [-6.555, 3.09, -1.092], [-2.185, 3.09, -1.092], [-6.555, -3.09, -1.092], [-8.74, -1.545, -1.092], [-4.37, -1.545, -1.092], [-4.37, 4.635, -1.092], [0.0, 0.0, 1.092], [-8.74, 0.0, 1.092], [-4.37, 0.0, 1.092], [-6.555, 1.545, 1.092], [-2.185, 1.545, 1.092], [-10.925, 1.545, 1.092], [-6.555, -3.09, 3.278], [-6.555, 3.09, 3.278], [-2.185, 3.09, 3.278], [-4.37, 4.635, 3.278], [-8.74, -1.545, 3.278], [-4.37, -1.545, 3.278], [-4.37, 0.0, 5.463], [0.0, 0.0, 5.463], [-8.74, 0.0, 5.463], [-10.925, 1.545, 5.463], [-6.555, 1.545, 5.463], [-2.185, 1.545, 5.463], [-6.553, 3.081, 7.648], [-4.365, -1.556, 7.642], [-6.562, -3.087, 7.643], [-4.377, 4.641, 7.655], [-8.744, -1.541, 7.656], [-2.193, 3.097, 7.642], [-6.541, 1.521, 9.828], [-4.359, -0.023, 9.827], [-0.02, 0.012, 9.837], [-10.937, 1.547, 9.832], [-8.749, 0.007, 9.84], [-2.2, 1.56, 9.837], [-6.516, 3.051, 12.012], [-4.34, -1.603, 11.999], [-6.577, -3.058, 11.988], [-4.403, 4.682, 12.048], [-8.761, -1.535, 12.037], [-2.23, 3.135, 12.0], [-6.504, 1.441, 14.168], [-10.979, 1.522, 14.129], [-4.31, -0.079, 14.182], [-8.78, 0.012, 14.218], [-2.196, 1.566, 14.163], [-4.419, 6.15, 14.301], [-4.516, 4.7, 16.283], [-4.242, -1.715, 16.339], [-6.32, 2.858, 16.434], [-6.304, -3.581, 16.52], [-2.686, 2.867, 16.43], [-9.046, -1.014, 16.512], [-8.704, -3.238, 17.63], [-7.452, 0.855, 17.74], [-8.951, -5.708, 18.069], [-11.207, -1.198, 18.105], [-6.518, -1.452, 18.104], [-2.354, -1.082, 18.275], [-9.91, 1.122, 18.401], [-2.938, 1.442, 18.44], [-3.15, 3.523, 20.056], [-5.602, -2.919, 20.106], [-7.521, -5.265, 20.256], [-5.465, 1.952, 18.919], [-6.154, 3.89, 20.442], [-8.3, -2.707, 20.191], [-1.425, 1.46, 20.557], [-7.761, 1.612, 20.37], [-9.389, -0.452, 20.549], [-4.51, -0.42, 19.823], [-2.112, -0.336, 22.146], [-7.6, 0.19, 22.598], [-10.185, -2.606, 22.256], [-3.878, -2.575, 22.193], [-4.926, 0.079, 22.361], [-11.176, -0.192, 22.446], [-4.296, 3.988, 22.335], [-6.745, -2.298, 22.431], [-4.959, 2.165, 23.911], [-6.896, -4.258, 24.028], [-0.221, -0.132, 24.019], [-7.293, -1.1, 25.746], [-7.755, 2.258, 24.424], [-9.656, -3.878, 24.356], [-3.097, 0.223, 24.49], [-9.411, 0.122, 24.522]]}, "structure_relaxed_in_r2scan": {"lattice_angstrom": [[-4.37, 6.18, 0.0], [-8.74, -6.18, 0.0], [-1.712, -3.724, 42.398]], "species": ["Ga", "Ga", "Ga", "Ga", "Ga", "Ga", "Ga", "Ga", "Ga", "Ga", "Ga", "Ga", "Ga", "Ga", "Ga", "Ga", "Sb", "Ga", "Al", "Sb", "Ga", "Sb", "Al", "Al", "Sb", "Sb", "Sb", "Al", "Sb", "Sb", "Al", "Al", "Al", "Sb", "Al", "Al", "Al", "Sb", "Sb", "Sb", "Al", "Al", "Al", "Sb", "Sb", "Sb", "Al", "Al", "Al", "Sb", "Sb", "Sb", "Al", "Al", "Al", "Sb", "Sb", "Sb", "Al", "Al", "Al", "Sb", "Sb", "Sb", "Al", "Al", "Al", "Sb", "Sb", "Sb", "Al", "Sb", "Al", "Sb", "Sb", "Al", "Sb", "Al", "Al", "Sb", "Al", "Sb", "Al", "Sb", "Al", "Sb", "Sb", "Al", "Sb", "Sb", "Al", "Al", "Sb", "Ga", "Ga", "Sb", "Ga", "Ga", "Ga", "Ga", "Ga", "Ga", "Ga", "Ga", "Ga", "Ga", "Ga", "Ga", "Ga", "Ga", "Ga", "Ga", "Ga", "Ga", "Ga", "Ga", "Ga", "Ga", "Ga", "Ga", "Ga", "Ga", "Ga", "Ga", "Ga", "Ga", "Ga", "Ga", "Ga", "Ga", "Ga", "Ga", "Ga", "Ga"], "cartesian_positions_angstrom": [[-3.18, 2.005, -17.946], [-6.801, -3.917, -16.436], [-8.396, 1.826, -16.438], [-8.632, -5.911, -16.115], [-6.056, 0.311, -15.995], [-9.448, -3.506, -15.865], [-7.152, -1.711, -15.049], [-6.462, 4.852, -15.515], [-10.335, -0.175, -16.228], [-3.456, 0.894, -15.593], [-5.491, -3.48, -14.198], [-7.231, 2.695, -14.277], [-9.514, -1.384, -14.187], [-2.615, 2.838, -14.143], [-4.447, -1.107, -14.099], [-4.035, 4.844, -14.182], [-10.905, 1.528, -12.027], [-0.018, -0.031, -12.129], [-4.404, 0.081, -11.928], [-6.706, 1.457, -11.99], [-8.868, -0.198, -12.024], [-2.175, 1.528, -11.905], [-6.547, -3.11, -9.824], [-6.601, 3.118, -9.864], [-4.412, -1.528, -9.805], [-4.392, 4.656, -9.885], [-8.74, -1.595, -9.782], [-2.208, 3.109, -9.775], [-10.941, 1.524, -7.646], [-6.568, 1.57, -7.666], [-4.393, 0.012, -7.628], [-8.738, 0.007, -7.644], [-4.391, 6.16, -7.666], [-2.201, 1.535, -7.626], [-2.185, 3.09, -5.463], [-6.555, -3.09, -5.463], [-6.555, 3.09, -5.463], [-4.37, -1.545, -5.463], [-4.37, 4.635, -5.463], [-8.74, -1.545, -5.463], [-8.74, 0.0, -3.278], [-4.37, 0.0, -3.278], [0.0, 0.0, -3.278], [-2.185, 1.545, -3.278], [-10.925, 1.545, -3.278], [-6.555, 1.545, -3.278], [-6.555, 3.09, -1.092], [-2.185, 3.09, -1.092], [-6.555, -3.09, -1.092], [-8.74, -1.545, -1.092], [-4.37, -1.545, -1.092], [-4.37, 4.635, -1.092], [0.0, 0.0, 1.092], [-8.74, 0.0, 1.092], [-4.37, 0.0, 1.092], [-6.555, 1.545, 1.092], [-2.185, 1.545, 1.092], [-10.925, 1.545, 1.092], [-6.555, -3.09, 3.278], [-6.555, 3.09, 3.278], [-2.185, 3.09, 3.278], [-4.37, 4.635, 3.278], [-8.74, -1.545, 3.278], [-4.37, -1.545, 3.278], [-4.37, 0.0, 5.463], [0.0, 0.0, 5.463], [-8.74, 0.0, 5.463], [-10.925, 1.545, 5.463], [-6.555, 1.545, 5.463], [-2.185, 1.545, 5.463], [-6.548, 3.074, 7.658], [-4.366, -1.56, 7.642], [-6.561, -3.096, 7.653], [-4.371, 4.632, 7.649], [-8.742, -1.537, 7.666], [-2.182, 3.09, 7.642], [-6.54, 1.513, 9.842], [-4.349, -0.027, 9.828], [-0.009, -0.02, 9.846], [-10.94, 1.538, 9.843], [-8.747, -0.002, 9.87], [-2.182, 1.541, 9.817], [-6.511, 3.03, 12.042], [-4.331, -1.609, 11.995], [-6.569, -3.057, 11.997], [-4.375, 4.637, 12.046], [-8.758, -1.546, 12.068], [-2.201, 3.084, 11.997], [-6.51, 1.412, 14.216], [-10.969, 1.52, 14.127], [-4.297, -0.095, 14.183], [-8.802, -0.028, 14.295], [-2.162, 1.498, 14.135], [-4.379, 6.107, 14.301], [-4.332, 4.631, 16.278], [-4.195, -1.762, 16.317], [-6.198, 2.852, 16.464], [-6.183, -3.688, 16.541], [-2.372, 2.939, 16.358], [-9.369, -1.03, 16.571], [-8.613, -3.26, 17.491], [-7.385, 0.79, 17.729], [-9.057, -5.692, 17.951], [-11.305, -1.032, 18.294], [-6.559, -1.537, 18.019], [-2.415, -1.049, 18.267], [-9.794, 1.149, 18.514], [-2.915, 1.493, 18.324], [-3.305, 3.468, 20.005], [-5.633, -2.875, 20.104], [-7.584, -5.268, 20.204], [-5.408, 1.928, 18.887], [-6.085, 3.905, 20.373], [-8.312, -2.714, 20.126], [-1.43, 1.513, 20.527], [-7.68, 1.649, 20.366], [-9.322, -0.449, 20.654], [-4.492, -0.402, 19.822], [-2.169, -0.345, 22.04], [-7.564, 0.257, 22.607], [-10.327, -2.565, 22.19], [-3.863, -2.601, 22.112], [-4.926, 0.052, 22.33], [-11.25, -0.071, 22.402], [-4.318, 4.043, 22.365], [-6.754, -2.244, 22.418], [-4.956, 2.161, 23.894], [-6.966, -4.185, 24.068], [-0.333, -0.058, 23.98], [-7.161, -0.976, 25.71], [-7.732, 2.247, 24.358], [-9.748, -3.797, 24.298], [-3.081, 0.283, 24.463], [-9.468, 0.18, 24.522]]}}], "notes_on_the_results": {"notes": ["in cell 4 the two interfaces together are rich in the semiconductor's anions, as the search could choose among a face's endings and add atoms; a real contact with fewer to draw on could have another barrier", "in 1 of its 4 cells the two crystals have mixed, so the interface isn't abrupt: the barrier there is that of the mixed layer found, and not of the contact's own crystal and face, and the interface energy includes the heat of that reaction, as far as this thin cell and short search let it go", "the search could add or remove atoms at the chemical potentials given, as if from a reservoir, and the interface energy includes what that gained; had the two crystals been their only source, with pure elements left over, the same cells would give 0.66 J/m², or less if those elements reacted in turn", "in cell 3 the thin contact has sheared, changed its structure or lost its order, as most atoms in its middle have left its crystal's sites, and the interface energy includes what that gained"]}, "run_times": ["structure search with the learned potential PET-MAD, 8 runs (123 to 181 atoms): 458 to 1,091 s each on 16 vCPUs (AMD EPYC, Intel Xeon).", "r²SCAN relaxation in our DFT code, 4 runs (123 to 156 atoms): 112 to 250 s each on 16 vCPUs (AMD EPYC).", "r²SCAN single point in our DFT code (135 atoms): 562 s on 16 vCPUs (AMD EPYC).", "r²SCAN single point in our DFT code, 2 runs (123 to 156 atoms): 185 to 303 s each on 16 vCPUs (AMD EPYC, Intel Xeon).", "r²SCAN single point in our DFT code (134 atoms): 226 s on 60 vCPUs (AMD EPYC)."]}